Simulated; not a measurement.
{"formula": "C15H16INORu", "space_group": "P-1", "property": "relaxed structure and formation energy", "method": {"name": "r²SCAN+rVV10", "program": "dft", "known_error": "On molecular and organic crystals with hydrogen in our tests, none with a Hubbard U, it put 14 formation energies 0.1 eV per atom below their measured enthalpies, and made volumes 5% too small, on average. Its competing phases and elements may have used any of our builds. Put on one zero, their energies agreed within 0.13 meV per atom in nine of ten, but about one magnetic run in fifty ended in another state."}, "notes": ["The values with spin–orbit coupling rest on a further run, with no atom moved. All the others leave it out.", "The hull is built from a list of measured and predicted phases of these elements, in the same method. Most of those were relaxed by a learned potential and then loosely by DFT, which in a few left the potential's cell as it was.", "In our tests the cohesive energies of 22 transition metals missed by 0.4 eV per atom on average, and a compound carries its elements' errors in proportion.", "The formation energy leaves out zero-point energy, which matters with so much hydrogen.", "The cohesive energy is relative to free atoms, and not to free molecules.", "An organic compound can lie far above the hull and still keep, since its bonds change only over high barriers.", "The groups are judged by their atoms' distances, and leave out bonds to metals.", "A label such as H1 counts that element's sites, in the structure's order.", "The formation energy is relative to N₂ molecules, H₂ molecules, hcp Ru, graphite, O₂ molecules and solid I₂.", "Our list of phases has no other structure of this formula, so none was compared.", "In a crystal of molecules, the gap in r²SCAN+rVV10 was typically 35 to 45% narrower than by G₀W₀ in our tests."], "values": {"formation_energy_eV_per_atom": -0.107, "energy_above_hull_meV_per_atom": 162, "cohesive_energy_eV_per_atom": 4.93, "band_gap_eV": 2.33, "gap_is_direct": true, "least_direct_gap_eV": 2.33, "density_g_per_cm3": 2.15, "volume_Å3_per_atom": 10.01, "magnetic_order": "none", "formation_energy_with_spin_orbit_eV_per_atom": -0.106, "band_gap_with_spin_orbit_eV": 2.28, "least_direct_gap_with_spin_orbit_eV": 2.28, "covalent_groups_of_non_metals_per_formula_unit": {"C14H16N": 1, "CO": 1}, "dimensions_of_bonding": 0, "is_polar": false, "nearest_neighbours_Å": {"H–C": 1.08, "C–O": 1.16, "N–C": 1.35, "C–C": 1.38, "Ru–C": 1.84, "Ru–I": 2.74}, "neighbours": {"N": "2 C at 1.35 and 1.36 Å (118° apart) and 1 Ru at 2.13 Å", "H1, H2, H3, H4, H5, H6, H7, H8, H9, H10, H11, H12, H13, H14, H15 and H16": "1 C at 1.08 to 1.10 Å", "Ru": "6 C (1 at 1.84 and 5 at 2.18 to 2.24 Å), 1 N at 2.13 Å and 1 I at 2.74 Å [2 more C at 3.03 to 3.08 Å]", "C1, C4, C7 and C8": "1 H at 1.08 Å, 2 C at 1.42 to 1.44 Å (C–C–C 108°) and 1 Ru at 2.18 to 2.24 Å", "C2, C6 and C10": "1 H at 1.08 Å and 2 C at 1.38 to 1.40 Å (C–C–C 118 to 121°)", "C3": "1 N at 1.36 Å and 2 C at 1.40 and 1.50 Å", "C5": "3 C (1 at 1.42, 1 at 1.43 and 1 at 1.50 Å) and 1 Ru at 2.24 Å", "C9": "2 H at 1.09 and 1.10 Å (107° apart) and 2 C at 1.50 and 1.55 Å (C–C–C 118°)", "C11": "4 C at 1.50 to 1.55 Å", "C12 and C14": "3 H at 1.09 Å and 1 C at 1.53 to 1.54 Å", "C13": "1 H at 1.08 Å, 1 N at 1.35 Å and 1 C at 1.38 Å (N–C–C 124°)", "C15": "1 O at 1.16 Å and 1 Ru at 1.84 Å (O–C–Ru 176°)", "O": "1 C at 1.16 Å", "I": "1 Ru at 2.74 Å"}, "shortest_distances_of_other_pairs_Å": {"Ru–O": 3.0}, "lowest_mixture_of_other_formulas": [{"formula": "CH4", "space_group": "I-43m", "share_of_atoms": 0.357, "formation_energy_eV_per_atom": -0.258, "structure_is_from": "the Materials Project"}, {"formula": "C", "share_of_atoms": 0.357}, {"formula": "NH4I", "space_group": "P4/nmm", "share_of_atoms": 0.171, "formation_energy_eV_per_atom": -0.499, "structure_is_from": "the Materials Project"}, {"formula": "H2O", "space_group": "R-3", "share_of_atoms": 0.086, "formation_energy_eV_per_atom": -1.067, "structure_is_from": "the Materials Project"}, {"formula": "Ru", "share_of_atoms": 0.029}], "energy_above_that_mixture_meV_per_atom": 162}, "structure": {"cell": {"a": 8.322, "b": 9.063, "c": 10.439, "alpha": 82.63, "beta": 86.34, "gamma": 63.82}, "sites": [["N", "2i", 0.121, 0.0517, 0.2001], ["H", "2i", -0.0062, 0.7251, 0.0885], ["H", "2i", 0.0619, 0.1854, 0.5429], ["H", "2i", 0.0959, 0.455, 0.801], ["H", "2i", 0.1229, 0.9243, 0.549], ["H", "2i", 0.177, 0.6571, 0.8666], ["H", "2i", 0.2048, 0.5338, 0.2931], ["H", "2i", 0.2405, 0.0035, 0.8573], ["H", "2i", 0.2658, 0.7604, 0.4609], ["H", "2i", 0.3022, 0.3085, 0.5044], ["H", "2i", 0.3172, 0.6714, 0.1008], ["H", "2i", 0.3256, 0.7449, 0.8208], ["H", "2i", 0.3553, 0.8317, 0.5754], ["H", "2i", 0.3846, 0.8865, 0.1708], ["H", "2i", 0.3911, 0.4312, 0.7477], ["H", "2i", 0.4196, 0.4634, 0.5786], ["H", "2i", 0.5108, 0.5447, 0.6842], ["Ru", "2i", 0.202, 0.2146, 0.2776], ["C", "2i", 0.0243, 0.5317, 0.716], ["C", "2i", 0.0307, 0.8148, 0.1211], ["C", "2i", 0.0535, 0.9155, 0.8112], ["C", "2i", 0.0615, 0.2743, 0.4634], ["C", "2i", 0.0701, 0.6464, 0.6362], ["C", "2i", 0.1, 0.0341, 0.8483], ["C", "2i", 0.1376, 0.4599, 0.3327], ["C", "2i", 0.1881, 0.3428, 0.4441], ["C", "2i", 0.1993, 0.7465, 0.7953], ["C", "2i", 0.2087, 0.7849, 0.1279], ["C", "2i", 0.2245, 0.6825, 0.6612], ["C", "2i", 0.243, 0.8068, 0.5554], ["C", "2i", 0.2474, 0.9051, 0.1675], ["C", "2i", 0.397, 0.5198, 0.6683], ["C", "2i", 0.4228, 0.0456, 0.322], ["O", "2i", 0.4377, 0.0565, 0.6443], ["I", "2i", 0.3241, 0.2867, 0.0395]], "relaxed_in": "r²SCAN+rVV10", "before_relaxation": {"source": "a measured one from the Crystallography Open Database", "space_group": "P-1", "cell": {"a": 8.471, "b": 9.095, "c": 11.059, "alpha": 84.05, "beta": 87.12, "gamma": 62.54}, "sites": [["N", "2i", 0.1203, 0.0549, 0.1921], ["H", "2i", 0.0036, 0.738, 0.0933], ["H", "2i", 0.0676, 0.1955, 0.5069], ["H", "2i", 0.0903, 0.4585, 0.7855], ["H", "2i", 0.124, 0.9095, 0.5761], ["H", "2i", 0.1789, 0.6598, 0.8566], ["H", "2i", 0.1917, 0.524, 0.2987], ["H", "2i", 0.216, 0.0064, 0.8585], ["H", "2i", 0.2485, 0.7672, 0.496], ["H", "2i", 0.2836, 0.3147, 0.4798], ["H", "2i", 0.2995, 0.6854, 0.1003], ["H", "2i", 0.3108, 0.7334, 0.8224], ["H", "2i", 0.3309, 0.8264, 0.5925], ["H", "2i", 0.3639, 0.8825, 0.1644], ["H", "2i", 0.3897, 0.4329, 0.7323], ["H", "2i", 0.4118, 0.4707, 0.5926], ["H", "2i", 0.4947, 0.5323, 0.6872], ["Ru", "2i", 0.1991, 0.2175, 0.2708], ["C", "2i", 0.0263, 0.5278, 0.7188], ["C", "2i", 0.033, 0.8178, 0.1164], ["C", "2i", 0.0536, 0.9098, 0.8189], ["C", "2i", 0.0629, 0.2769, 0.4468], ["C", "2i", 0.0684, 0.6431, 0.6462], ["C", "2i", 0.0971, 0.03, 0.8545], ["C", "2i", 0.1334, 0.4628, 0.3293], ["C", "2i", 0.1854, 0.3442, 0.4309], ["C", "2i", 0.199, 0.7384, 0.8], ["C", "2i", 0.2083, 0.7858, 0.122], ["C", "2i", 0.2225, 0.6769, 0.6714], ["C", "2i", 0.2324, 0.8073, 0.5749], ["C", "2i", 0.2452, 0.9057, 0.1602], ["C", "2i", 0.396, 0.5128, 0.6708], ["C", "2i", 0.4229, 0.04, 0.3161], ["O", "2i", 0.4478, 0.0597, 0.6499], ["I", "2i", 0.3205, 0.2854, 0.049]]}}, "measured": ["Measured at an unlisted temperature: a = 8.471 Å, b = 9.095 Å, c = 11.059 Å, α = 84.05°, β = 87.12° and γ = 62.54° (Organometallics, 2006; COD 4060592). The relaxed volume is 6.8% smaller. In the measured cell, the relaxed fractional coordinates put every atom but H within 0.23 Å of its measured place, and every H within 0.41 Å. A measured place of H is often rough, above all where it was found with X-rays, which hardly see H and put it too near the atom that it is bonded to. One C atom's nearest O in the measured crystal lies at 1.10 Å, and in the relaxed one those two lie 1.16 Å apart. Either the calculation or the measurement may be at fault, since published coordinates are often much less sure than the cell."], "notes_on_the_results": {"notes": ["DFT reaches this structure both by itself and after a learned potential has taken the relaxation's first steps. No distortion of lower symmetry was looked for, except any that an order of spins or orbitals brings, so the crystal may be unstable against one.", "Its volume ends 7% smaller than in the measured structure from which it began. The calculation leaves out thermal and zero-point expansion.", "The strongest bonds, judged by their lengths, form separate RuC₁₅ONH₁₆I groups, and the shortest contact between those is H–H at 2.13 Å. Between atoms other than H it is C–O at 3.13 Å.", "No moments survive from a start with parallel spins.", "The band gap is direct, at the zone-boundary point k = (0.5, 0, 0.5). The conduction bands are as low at a point near k = (0.13, −0.14, 0.24), to within 0.01 eV. Here k is in the reciprocal axes of the conventional cell."]}, "run_times": {"relaxation_and_ground_state": ["The learned potential PET-MAD, first guess at the structure, which DFT may not use (70 atoms): 31 s on 4 vCPUs (Intel Xeon).", "r²SCAN+rVV10 single point, 3 runs (70 atoms): from 16 s (12 k-points) to 26 s (18 k-points, spin-polarised) on 16 vCPUs (Intel Xeon), summing to 65 s.", "r²SCAN+rVV10 relaxation, 5 runs (70 atoms): from 10 s (12 k-points, 2 steps) to 2.0 min (18 k-points, 17 steps) on 16 vCPUs (Intel Xeon), summing to 4.6 min.", "r²SCAN+rVV10 single point with band energies, 3 runs (70 atoms, 18 k-points): from 27 s (bands at 30 k-points) to 52 s (bands at 53 k-points) on 16 vCPUs (Intel Xeon), summing to 1.9 min.", "r²SCAN+rVV10+SOC single point with band energies (70 atoms, 12 k-points, bands at 14 k-points): 62 s on 16 vCPUs (Intel Xeon).", "Together these used 2.3 vCPU-hours."]}}